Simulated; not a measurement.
{"formula": "Lu5Si3", "space_group": "P6_3/mcm", "property": "relaxed structure and ground state", "method": {"name": "PBEsol", "program": "dft", "in_general": "The crystal is relaxed with density functional theory in a plane-wave PAW code, using PBEsol, a GGA functional, with spin. DFT starts from a learned potential's guess (PET-MAD or PET-OMat) where that lies near the starting structure, and from the starting structure too where the guess goes far. A few collinear magnetic orders are tried wherever a moment survives, and the relaxation keeps the starting symmetry unless such an order lowers it. All this is at 0 K, for perfectly ordered crystals, without zero-point energy, spin–orbit coupling, a Hubbard U or long-range dispersion forces."}, "values": {"volume_Å3_per_atom": 21.6, "density_g_per_cm3": 9.21, "formation_energy_eV_per_atom": -0.74, "band_gap_eV": 0.0, "magnetic_order": "none"}, "structure": {"cell": {"a": 8.124, "c": 6.048}, "sites": [["Lu", "4d", "1/3", "2/3", 0], ["Lu", "6g", 0.2415, 0, 0.25], ["Si", "6g", 0.6045, 0, 0.25]], "relaxed_in": "PBEsol", "starting_structure": "a measured one from the Crystallography Open Database", "before_relaxation": {"space_group": "P6_3/mcm", "cell": {"a": 8.2, "c": 6.142}, "sites": [["Lu", "4d", "1/3", "2/3", 0], ["Lu", "6g", 0.2412, 0, 0.25], ["Si", "6g", 0.6045, 0, 0.25]]}}, "measured": ["Measured at an unlisted temperature: a = 8.200 Å and c = 6.142 Å (Zeitschrift für Naturforschung B 59, 969, 2004; COD 7222809). The relaxed volume is 3.4% smaller. In the measured cell, the relaxed fractional coordinates put every atom within 0.01 Å of its measured place."], "notes_on_the_results": {"notes": ["Relaxed Lu₅Si₃: space group P6_3/mcm, 16 atoms in the primitive cell, 21.60 Å³ per atom, 9.21 g/cm³", "Neighbours: Lu1 has 6 Si at 2.92 Å and 8 Lu (2 at 3.02 and 6 at 3.49 Å). Lu2 has 5 Si (2 at 2.81, 1 at 2.95 and 2 at 3.27 Å) and 10 Lu (2 at 3.40, 4 at 3.49 and 4 at 3.60 Å). Si has 9 Lu at 2.81 to 3.27 Å. The shortest Si–Si distance is 3.47 Å.", "Formation energy: −0.740 eV per atom, from hcp Lu (space group P6_3/mmc) and Si (space group Fd-3m).", "Magnetism: no moments. No lower state came from starting with parallel spins.", "Band gap (PBEsol): none, so it is a metal. The density of states at the Fermi level, averaged over about 0.1 eV, is 0.51 per eV per atom."]}, "run_times": {"this_calculation": ["The learned potential PET-MAD, first guess at the structure, which DFT may not use (16 atoms): 11 s on 4 vCPUs (AMD EPYC).", "PBEsol single point, 5 runs (16 atoms): from 16 s (150 k-points, light settings) to 35 s (150 k-points, spin-polarised, light settings) on 4 vCPUs (Intel Xeon), summing to 2.2 min.", "PBEsol relaxation (16 atoms, 150 k-points, 6 steps): 8 s on 16 vCPUs (AMD EPYC).", "PBEsol single point with band energies (16 atoms, 175 k-points, bands at 78 k-points): 11 s on 16 vCPUs (AMD EPYC).", "Together these used 15 vCPU-minutes."]}}